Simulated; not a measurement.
{"material": "amorphous SiO₂/largely crystalline HfO₂ with an oxide layer of 75% Ge and 25% In", "family": "dipole layers between amorphous silica and largely crystalline hafnia", "design": {"dopant": "In", "codopant": "Ge", "share": 75}, "added_cations_1e14_per_cm2": {"Ge": 5.44, "In": 1.81}, "method": "Learned potentials made this structure. NEP89 quenched the two films, and PET-MAD relaxed them, and then, with every mass set to 25 u, melted the middle of the stack at 5000 K, held it at 3200 K for 4.5 ps, cooled it to 1400 K in 9 ps and then to 100 K, and relaxed it. r²SCAN at 500 eV (PAW, Γ point, dipole correction) then relaxed it for up to 12 steps, towards 0.12 eV/Å. Atoms tagged 0 stayed where the potentials put them, and those tagged 2 moved as one body. The undoped stacks' and crystalline oxides' values were calculated beforehand in the DFT code, with the same PAW files. A threshold shift is the vacuum step of a blank, which is the same stack with a layer of HfO₂, less this stack's.", "check_against_measurements": "This method missed its check: for six elements, differences between mean shifts were 0.32 V off, where 0.25 was allowed and predicting no change gives 0.44. That supports a large change's direction, and not its size. The other quantities are unchecked. No measured shift was compared for Ge. No measured shift was compared for In.", "limits": "There is no silicon channel, gate metal or fixed charge, and the layer was put at the interface by hand. The potentials have no explicit long-range electrostatics. PET-MAD's energies favour large dipoles more than r²SCAN's do, so it probably exaggerates differences between layers. The slab's free faces can set its gap. The melt's height is fixed by an assumed volume for each oxide, which the added thickness mostly repeats.", "note": "This is one small glass. Its step scatters from glass to glass by 0.6 to 1.2 V, depending on the layer, so only the mean of many is a prediction. A state's shares are as the DFT code divides it among the atoms, and another division would give other shares.", "zero_of_the_shifts": "The blank only adds HfO₂ to HfO₂, which should shift nothing, yet its vacuum step lies 0.26 ± 0.05 V from that of the stack with no layer, for an unknown cause. So the zero of these shifts is unsure by about that much, and those from the blank were mostly more negative than the measured ones. This layer's mean shift is negative from the blank and positive from the stack with no layer, so the calculation doesn't show which way it moves a threshold.", "threshold_shift_of_all_cells_V": {"mean": -0.107, "standard_error": 0.071, "cells": 124, "mean_from_the_stack_with_no_layer": 0.168}, "r2SCAN": {"vacuum_step_hafnia_less_silica_eV": -2.447, "slab_gap_eV": 3.252, "highest_filled_state_shares": {"Si": 0.01, "O": 0.95, "Hf": 0.01, "Ge": 0.03, "In": 0.0}, "lowest_empty_state_shares": {"Si": 0.01, "O": 0.57, "Hf": 0.07, "Ge": 0.11, "In": 0.24}, "threshold_shift_V": 0.53, "largest_force_left_eV_per_angstrom": 0.083, "dopants": {"Ge": {"effective_coordination_number": 4.17, "oxygen_bond_angstrom": 1.78, "share_of_its_oxygens_on_Si": 0.12, "share_of_its_oxygens_on_Hf": 0.75}, "In": {"effective_coordination_number": 5.18, "oxygen_bond_angstrom": 2.161, "share_of_its_oxygens_on_Si": 0.38, "share_of_its_oxygens_on_Hf": 0.5}}, "Si_O_Si_bridges": 43, "oxygens_on_one_Si": 10, "O_O_bonds": 0}, "structure_from_the_learned_potentials": {"cell_angstrom": [10.5, 10.5, 29.0], "elements": "Si Si O O Si O Si O O O O O Si O O O Si O O O O Si O O Si O O O O O Si O O O O O O Si O O Si O O O Si O O O O O O Si O Si O O O Si O Si Si O Si Si Si Si Si O Si O Si O O O O Hf O Hf O O Hf O O Hf Hf Hf O Hf Hf O Hf O O O O O O O O Hf Hf O O O Hf Hf O Hf O O O O O Hf O O Hf Hf O O O Hf O O O O O Hf O O O Hf Hf O O O O Hf Hf Hf O O O O Ge O In Ge O O O O O O O O O Ge Ge In O O Ge O O O Ge", "tags": "11101100101010010100111100111001100011101110011100100000011110100000011022212222111112112111122221212221221222112112221111211121112221221121212111111111111111111111111", "positions_angstrom": [[8.635, 7.411, 11.475], [0.93, 3.596, 11.773], [9.328, 7.709, 10.025], [8.092, 8.083, 7.751], [0.165, 2.674, 9.108], [9.738, 9.3, 18.106], [3.524, 4.917, 7.776], [3.116, 3.634, 6.832], [1.732, 10.386, 10.091], [4.098, 6.416, 5.284], [4.189, 3.355, 11.345], [0.769, 2.7, 5.855], [0.799, 0.715, 11.127], [2.774, 8.664, 6.254], [2.64, 6.227, 7.417], [7.638, 1.269, 9.649], [5.498, 5.743, 5.916], [0.44, 3.868, 10.225], [1.29, 6.825, 5.328], [4.812, 10.078, 5.848], [3.548, 8.485, 10.252], [4.472, 4.775, 10.59], [8.082, 5.894, 11.4], [4.073, 0.564, 10.843], [6.309, 0.128, 6.042], [5.06, 5.32, 7.423], [4.776, 8.566, 12.509], [4.277, 6.142, 11.464], [3.425, 4.732, 9.36], [6.863, 2.955, 7.486], [2.055, 2.389, 6.811], [5.21, 2.17, 9.241], [2.371, 7.486, 12.46], [10.346, 6.828, 7.67], [1.585, 2.335, 8.37], [8.13, 5.674, 8.764], [0.479, 10.149, 12.288], [7.752, 1.979, 11.118], [6.222, 1.879, 11.709], [6.619, 6.899, 5.86], [10.275, 3.621, 14.487], [10.244, 1.392, 10.031], [7.301, 8.32, 11.744], [3.594, 10.123, 8.283], [2.75, 7.057, 6.023], [8.137, 3.498, 10.611], [5.998, 4.865, 10.086], [6.752, 9.557, 13.983], [6.418, 1.572, 5.283], [9.166, 7.465, 5.429], [8.652, 1.351, 12.277], [3.431, 10.082, 6.677], [10.021, 4.987, 5.918], [7.791, 7.989, 6.143], [2.642, 0.963, 6.313], [6.151, 4.342, 5.309], [6.517, 0.387, 7.628], [3.765, 7.678, 11.617], [9.666, 7.64, 12.644], [3.266, 10.041, 9.853], [4.874, 1.97, 10.825], [9.66, 3.036, 7.838], [7.603, 4.963, 10.176], [9.029, 7.041, 8.59], [10.364, 6.546, 6.059], [6.956, 3.012, 5.852], [6.589, 1.735, 8.513], [8.534, 3.008, 5.456], [9.867, 3.431, 6.264], [10.234, 3.711, 12.882], [6.3, 8.35, 13.007], [7.341, 9.453, 5.59], [5.969, 7.413, 23.711], [8.361, 9.162, 21.703], [3.162, 0.412, 23.658], [5.405, 3.937, 18.428], [5.64, 2.163, 21.9], [9.778, 0.409, 22.189], [5.968, 0.413, 23.711], [3.112, 9.163, 21.701], [2.583, 8.962, 19.575], [7.777, 10.234, 16.37], [9.538, 3.675, 20.176], [0.765, 2.264, 19.433], [0.047, 7.001, 18.059], [7.113, 9.162, 23.288], [4.371, 4.209, 20.111], [8.826, 3.651, 16.824], [4.527, 7.412, 22.184], [5.859, 6.04, 16.493], [2.7, 5.487, 19.629], [9.472, 4.744, 15.328], [6.826, 8.455, 18.56], [5.64, 5.662, 21.899], [3.111, 2.164, 21.702], [0.72, 0.409, 23.714], [3.111, 5.666, 21.702], [9.419, 2.329, 15.137], [8.41, 3.913, 23.663], [8.267, 9.401, 19.489], [1.865, 5.66, 23.289], [5.969, 3.914, 23.712], [0.39, 9.161, 21.901], [4.147, 9.758, 18.725], [7.114, 5.662, 23.289], [1.864, 2.16, 23.289], [7.346, 0.649, 19.481], [7.114, 2.161, 23.289], [0.719, 3.91, 23.717], [3.16, 3.912, 23.657], [6.396, 5.796, 19.006], [4.097, 7.361, 19.848], [8.361, 2.163, 21.704], [2.471, 4.257, 16.533], [1.36, 5.502, 17.636], [3.161, 7.413, 23.66], [9.777, 7.41, 22.189], [4.528, 3.913, 22.185], [1.984, 0.537, 19.407], [6.874, 3.398, 16.757], [9.627, 7.519, 16.344], [8.204, 5.361, 19.671], [0.389, 5.66, 21.902], [6.247, 1.452, 14.867], [1.328, 3.675, 15.028], [9.244, 7.256, 19.823], [0.388, 2.161, 21.904], [3.5, 1.12, 18.073], [2.019, 2.615, 17.716], [1.458, 7.232, 19.668], [0.721, 7.41, 23.714], [1.866, 9.159, 23.288], [9.777, 3.91, 22.19], [7.268, 3.476, 19.354], [8.41, 7.413, 23.664], [8.41, 0.411, 23.662], [3.851, 5.336, 17.913], [5.316, 7.286, 18.117], [4.528, 0.414, 22.186], [0.592, 8.622, 13.594], [5.639, 9.163, 21.898], [9.761, 0.748, 20.136], [8.361, 5.664, 21.704], [5.005, 2.019, 18.742], [5.363, 5.862, 14.85], [3.524, 5.66, 14.721], [5.793, 10.06, 15.785], [5.768, 3.007, 15.413], [9.843, 9.787, 14.837], [4.607, 8.319, 16.319], [9.212, 5.33, 17.966], [2.201, 9.147, 14.715], [1.49, 2.061, 11.799], [6.245, 6.953, 13.843], [1.984, 8.558, 17.548], [9.565, 2.303, 18.155], [0.95, 6.664, 14.416], [9.188, 9.19, 16.384], [8.366, 2.074, 19.755], [8.3, 0.714, 14.177], [3.776, 0.257, 16.246], [4.316, 3.189, 16.422], [2.182, 5.975, 13.486], [1.61, 3.915, 20.013], [5.856, 4.271, 14.234], [2.015, 4.718, 12.27], [2.984, 9.093, 16.203]]}, "structure_after_r2SCAN": {"cell_angstrom": [10.5, 10.5, 29.0], "elements": "Si Si O O Si O Si O O O O O Si O O O Si O O O O Si O O Si O O O O O Si O O O O O O Si O O Si O O O Si O O O O O O Si O Si O O O Si O Si Si O Si Si Si Si Si O Si O Si O O O O Hf O Hf O O Hf O O Hf Hf Hf O Hf Hf O Hf O O O O O O O O Hf Hf O O O Hf Hf O Hf O O O O O Hf O O Hf Hf O O O Hf O O O O O Hf O O O Hf Hf O O O O Hf Hf Hf O O O O Ge O In Ge O O O O O O O O O Ge Ge In O O Ge O O O Ge", "tags": "11101100101010010100111100111001100011101110011100100000011110100000011022212222111112112111122221212221221222112112221111211121112221221121212111111111111111111111111", "positions_angstrom": [[8.45, 7.474, 11.433], [0.844, 3.607, 11.736], [9.274, 7.716, 10.041], [8.092, 8.083, 7.751], [0.162, 2.675, 9.079], [9.538, 9.54, 17.976], [3.524, 4.917, 7.776], [3.116, 3.634, 6.832], [1.736, 10.428, 10.09], [4.098, 6.416, 5.284], [4.149, 3.348, 11.333], [0.769, 2.7, 5.855], [0.744, 0.725, 11.086], [2.774, 8.664, 6.254], [2.64, 6.227, 7.417], [7.629, 1.275, 9.65], [5.498, 5.743, 5.916], [0.412, 3.877, 10.182], [1.29, 6.825, 5.328], [4.812, 10.078, 5.848], [3.507, 8.477, 10.192], [4.426, 4.776, 10.588], [7.986, 5.929, 11.396], [4.084, 0.55, 10.842], [6.309, 0.128, 6.042], [5.06, 5.32, 7.423], [4.567, 8.569, 12.523], [4.19, 6.142, 11.466], [3.389, 4.729, 9.356], [6.863, 2.955, 7.486], [2.055, 2.389, 6.811], [5.206, 2.174, 9.237], [2.188, 7.483, 12.305], [10.346, 6.828, 7.67], [1.585, 2.335, 8.37], [8.13, 5.674, 8.764], [0.365, 10.13, 12.19], [7.724, 2.025, 11.088], [6.205, 1.91, 11.7], [6.619, 6.899, 5.86], [10.03, 3.81, 14.361], [10.215, 1.393, 9.981], [7.054, 8.336, 11.564], [3.594, 10.123, 8.283], [2.75, 7.057, 6.023], [8.095, 3.532, 10.579], [5.945, 4.889, 10.08], [6.593, 9.696, 13.795], [6.418, 1.572, 5.283], [9.166, 7.465, 5.429], [8.647, 1.417, 12.236], [3.431, 10.082, 6.677], [10.021, 4.987, 5.918], [7.791, 7.989, 6.143], [2.642, 0.963, 6.313], [6.151, 4.342, 5.309], [6.517, 0.387, 7.628], [3.632, 7.669, 11.56], [9.33, 7.812, 12.701], [3.257, 10.049, 9.841], [4.855, 1.973, 10.813], [9.66, 3.036, 7.838], [7.552, 4.992, 10.159], [9.029, 7.041, 8.59], [10.364, 6.546, 6.059], [6.956, 3.012, 5.852], [6.589, 1.735, 8.513], [8.534, 3.008, 5.456], [9.867, 3.431, 6.264], [10.088, 3.81, 12.761], [6.138, 8.433, 12.889], [7.341, 9.453, 5.59], [5.728, 7.68, 23.545], [8.121, 9.429, 21.538], [2.921, 0.68, 23.492], [5.182, 4.156, 18.287], [5.4, 2.43, 21.734], [9.538, 0.676, 22.023], [5.728, 0.681, 23.545], [2.871, 9.431, 21.535], [2.361, 9.237, 19.406], [7.591, 10.402, 16.188], [9.302, 3.943, 20.012], [0.564, 2.526, 19.266], [-0.159, 7.219, 17.926], [6.872, 9.429, 23.122], [4.14, 4.465, 19.957], [8.565, 3.899, 16.66], [4.286, 7.68, 22.018], [5.684, 6.179, 16.391], [2.473, 5.746, 19.468], [9.154, 4.945, 15.11], [6.624, 8.675, 18.394], [5.4, 5.929, 21.733], [2.87, 2.431, 21.536], [0.479, 0.677, 23.548], [2.87, 5.933, 21.536], [9.199, 2.529, 15.058], [8.169, 4.181, 23.497], [8.037, 9.644, 19.325], [1.624, 5.927, 23.123], [5.728, 4.181, 23.547], [0.149, 9.429, 21.735], [3.93, 10.018, 18.566], [6.873, 5.929, 23.123], [1.624, 2.428, 23.123], [7.142, 0.9, 19.304], [6.873, 2.429, 23.123], [0.478, 4.178, 23.551], [2.919, 4.18, 23.491], [6.17, 6.024, 18.89], [3.872, 7.611, 19.676], [8.12, 2.431, 21.539], [2.264, 4.503, 16.386], [1.156, 5.739, 17.516], [2.92, 7.68, 23.494], [9.536, 7.678, 22.023], [4.287, 4.181, 22.019], [1.768, 0.789, 19.239], [6.631, 3.55, 16.607], [9.498, 7.754, 16.176], [7.988, 5.613, 19.51], [0.148, 5.928, 21.736], [6.028, 1.604, 14.726], [1.056, 3.891, 14.964], [9.024, 7.504, 19.681], [0.148, 2.428, 21.738], [3.283, 1.361, 17.867], [1.801, 2.864, 17.585], [1.231, 7.502, 19.523], [0.48, 7.678, 23.548], [1.625, 9.427, 23.122], [9.536, 4.178, 22.024], [7.05, 3.72, 19.174], [8.169, 7.68, 23.498], [8.17, 0.678, 23.496], [3.636, 5.558, 17.756], [5.113, 7.488, 17.968], [4.288, 0.681, 22.02], [0.374, 8.689, 13.545], [5.399, 9.431, 21.732], [9.548, 1.014, 19.975], [8.12, 5.932, 21.538], [4.743, 2.255, 18.625], [5.203, 6.007, 14.74], [3.354, 5.804, 14.64], [5.6, 10.206, 15.57], [5.521, 3.147, 15.273], [9.76, 10.027, 14.758], [4.437, 8.494, 16.178], [8.986, 5.582, 17.799], [2.075, 9.18, 14.541], [1.379, 2.066, 11.822], [6.171, 7.073, 13.791], [1.792, 8.796, 17.392], [9.346, 2.565, 17.99], [0.759, 6.701, 14.285], [9.046, 9.421, 16.254], [8.162, 2.326, 19.57], [8.137, 0.873, 14.105], [3.576, 0.429, 16.061], [4.064, 3.336, 16.275], [2.02, 6.035, 13.375], [1.372, 4.187, 19.872], [5.644, 4.412, 14.102], [1.948, 4.696, 12.255], [2.813, 9.272, 16.044]]}, "run_times": ["melt and quench of 2 cells with the learned potential PET-MAD, 64 runs (167 atoms): 2,345 to 8,513 s each on 4 vCPUs (AMD EPYC, Intel Xeon).", "r²SCAN relaxation, 126 runs (167 atoms): 116 to 744 s each on 16 vCPUs (AMD EPYC, Intel Xeon).", "HSE06 single point, 4 runs (167 atoms): 436 to 985 s each on 16 vCPUs (AMD EPYC, Intel Xeon).", "r²SCAN relaxation (167 atoms): 988 s on 16 vCPUs (Intel Xeon)."]}